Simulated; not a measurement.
{"formula": "P2H", "space_group": "C2/m", "property": "spin–orbit splittings at the band edges", "method": {"name": "r²SCAN with spin–orbit coupling", "program": "dft", "known_error": "In our tests on 11 semiconductors with no atom heavier than tellurium, r²SCAN's split-off energies were typically 5% under the measured ones (in Carrier and Wei, arXiv:cond-mat/0403409), while its gaps are usually too narrow, and its spin splittings have had only one test against measurement (Sakano et al., arXiv:1205.3005)."}, "notes": ["The bands, and so the gap, were made self-consistent with spin–orbit coupling, with no atom moved.", "The crystal has an inversion, which with time reversal keeps every level twofold, so no band's spins are split.", "Coordinates of k are in the reciprocal axes of the conventional cell.", "The remaining notes are on the crystal's structure and ground state.", "The gap in r²SCAN+rVV10 is typically 20 to 30% too narrow, by our tests."], "structure": {"cell": {"a": 13.233, "b": 3.298, "c": 4.792, "beta": 104.53}, "sites": [["P", "4i", 0.0741, 0, 0.4316], ["P", "4i", 0.3399, 0, 0.301], ["H", "4i", 0.3919, 0, 0.074]], "relaxed_in": "r²SCAN+rVV10", "starting_structure": "a calculated one from the Alexandria database"}, "values": {"r²SCAN_gap_without_the_coupling_eV": 1.79, "r²SCAN_gap_with_the_coupling_eV": 1.79, "valence_top_at": "zone-boundary point k = (1, 0, 0)", "conduction_bottom_at": "near k = (0.54, 0, 0.06)", "valence_spin_splitting_meV": 0, "valence_spin_splitting_coefficient_α_eV_Å": 0, "conduction_spin_splitting_meV": 0, "conduction_spin_splitting_coefficient_α_eV_Å": 0}, "ground_state": {"method": "r²SCAN+rVV10", "program": "dft", "energy_above_hull_meV_per_atom": 12, "magnetic_order": "none"}, "notes_on_the_results": {"notes": ["Without the coupling, neither edge is a threefold level that lies clear of the other bands, so no split-off energy is given."]}, "run_times": {"this_property": ["r²SCAN single point, 2 runs (6 atoms): 3 s (120 k-points) and 5 s (405 k-points) on 4 vCPUs (AMD EPYC).", "r²SCAN single point with band energies, 4 runs (6 atoms, 120 k-points): from 3 s (bands at 16 k-points) to 7 s (bands at 184 k-points) on 4 vCPUs (AMD EPYC), summing to 18 s.", "r²SCAN+SOC single point with band energies (6 atoms, 120 k-points, with a search for the band edges over many further k-points): 8 s on 16 vCPUs (AMD EPYC).", "Together these used 3.9 vCPU-minutes."]}}